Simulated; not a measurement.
{"formula": "BiCu3S3", "space_group": "P2_12_12_1", "property": "point defect", "of": {"defect": "interstitial Bi"}, "method": {"name": "r²SCAN supercell at one k-point, searched from several starting structures in PBEsol, corrected for its size, and set against HSE06's band edges", "program": "VASP 6.6.1, with our DFT code for the band edges and the permittivity, and pydefect 0.10.1 for the correction"}, "notes": ["Charges from +3 to −3 were calculated, in a supercell of 56 atoms whose images lie 10.2 Å apart. There, at one mean-value k-point, away from Γ, VASP relaxed 22 defect structures with PBEsol, and then, with r²SCAN, the best at each charge that the defect held. A relaxation stops, often at its first step in the second functional, once it is predicted to gain under 4 meV more in the first or 8 meV in the second, and that gain is counted. One that runs out of steps may have up to 50 meV left. The size correction (after Kumagai and Oba) uses a static permittivity of 12.9 to 15.9 by axis.", "Each charge's spin was chosen at a k-point that splits degenerate levels, and in PBEsol unless another came close there, so a higher one may be the true one. Only its likeliest places were calculated, so a lower one may have been missed. Only the nearest neighbours are listed, so longer bonds may be left out.", "The remaining notes are on the crystal's structure and ground state.", "r²SCAN puts Cu's and Ag's filled d levels too high, so such a compound's gap is typically 0.6 to 1.1 eV too narrow, and can close.", "With spin–orbit coupling a gap in r²SCAN is usually too narrow, so it needn't be nearer the real one than the gap without."], "caution": "Some of these results are doubtful; see the notes after them.", "values": {"stable_charges": null, "transition_levels": null, "formation_energy_with_fermi_level_at_valence_band_top_eV": null, "formation_energy_with_fermi_level_in_mid_gap_eV": null}, "structure": {"cell": {"a": 6.659, "b": 7.73, "c": 10.46}, "sites": [["Bi", "4a", 0.1232, 0.1961, 0.263], ["Cu", "4a", 0.0256, 0.5599, 0.5417], ["Cu", "4a", 0.0645, 0.1734, 0.5962], ["Cu", "4a", 0.1282, 0.3637, 0.9145], ["S", "4a", 0.0932, 0.8088, 0.4271], ["S", "4a", 0.1019, 0.8271, 0.0585], ["S", "4a", 0.118, 0.5514, 0.7491]], "relaxed_in": "r²SCAN", "starting_structure": "a measured one from the Crystallography Open Database"}, "ground_state": {"method": "r²SCAN", "program": "our DFT code", "energy_above_hull_meV_per_atom": 12, "magnetic_order": "none"}, "notes_on_the_results": {"notes": ["The band edges are HSE06's, by our DFT code, 1.7 eV apart. Aligned by the mean electrostatic potential, HSE06's valence-band top lies 0.70 eV below r²SCAN's, and its conduction-band bottom level with r²SCAN's, whose gap is 1.00 eV with the supercell's settings. These values leave out spin–orbit coupling, which narrows the ground state's gap by 0.38 eV. Unless it is said below, a deep level stays put while those edges move, so its depth changes by that edge's shift.", "The defect's levels aren't settled, since at a charge of 0, −1 and −3 the whole cell rearranged. Started from the same rearrangement, the perfect supercell gains nothing that matters in PBEsol, so the rearrangement is the defect's own, and reaches too far for this cell.", "The study goes on without counting those runs of the defect, so none of the numbers below is settled. That leaves no calculated state at a charge of −3, though one there may be stable. It may lie far lower, so any formation energy below may be far too high, and any charge beyond those that were calculated is a guess. As the Fermi level rises through the gap, the defect's charge goes from +3 to +1, then −1. (+3/+1) lies 0.55 eV above the valence-band top and 1.16 eV below the conduction-band bottom. It takes more than one electron at once (negative U), and there the charge +2 lies 0.25 eV higher. (+1/−1) isn't settled: at a charge of 0, a state that holds its electron may be missing. Whatever that state's energy, the charges +1 and −1 cross 1.17 eV above the valence-band top and 0.54 eV below the conduction-band bottom, so the donor level is at least that deep. The charge of −1 may not be stable at all, since the state at a charge of 0 may lie lower.", "At a charge of +3, it has 6 S at 2.74 to 2.98 Å and 4 Cu at 2.82 to 3.17 Å, and 2 Cu atoms have moved 1.3 to 1.5 Å away from it. At a charge of +1, it has 3 S at 2.58 to 2.94 Å, 3 Cu at 2.79 to 2.94 Å and 1 Bi at 3.01 Å, and one Bi atom has moved 0.9 Å away from it. At a charge of −1, it has 4 Cu at 2.74 to 2.95 Å, 3 S at 2.83 to 3.01 Å and 2 Bi at 3.05 Å, and one S atom has moved 1.2 Å away from it.", "Formation energy, not settled: 2.22 eV with the Fermi level in mid-gap (0.26 eV at the valence-band top and 2.00 eV at the conduction-band bottom), under the conditions of growth that favour the defect most, with a chemical potential, counted from the element at 0 K, of −0.11 eV for Bi, in equilibrium with elemental Cu, solid Cu₃S₂ (structure by analogy) and solid BiCuS₂ from the Materials Project. These energies put the crystal 12 meV per atom above its competing phases of other formulas, which is within the functional's error, so it is taken as level with them, which narrows the chemical potentials' range or fixes them.", "At a charge of +3 the defect can capture an electron from the conduction-band bottom, which frees 0.90 eV. Its luminescence isn't settled, since its levels aren't, so these numbers are only for information. The atoms then move, by 10.0 amu^½ Å in mass-weighted distance, and give 0.31 eV to phonons, so the emission peaks at 0.59 eV. Of that relaxation, 0.08 eV is the correction for the cell's size, mostly for the ions' polarisation beyond it. The motion and its forces are only those within the cell. By the forces that set off that motion, the phonons' mean energy is 11 meV, and so the Huang–Rhys factor is 28. That makes the band 0.14 eV wide at half its height in the cold, and 0.30 eV at 300 K. The two states' parabolas cross 0.28 eV up, which is the classical barrier to capture without light. Any error in HSE06's gap passes into these energies. This capture is at the level (+3/+2), 0.81 eV above the valence-band top and 0.90 eV below the conduction-band bottom. That isn't among the levels above, since the state at a charge of +2 misses being stable by 0.25 eV where it comes nearest. In that state, with one unpaired electron and 53% of the atoms' spin on one Bi, it has 6 S at 2.75 to 3.03 Å and 4 Cu at 2.83 to 3.12 Å, and 2 Cu atoms have moved 1.3 to 1.5 Å away from it.", "At a charge of +1, 0, −1 and −3 at least one starting structure didn't settle, or rearranged the whole cell, and is left out. The search stops at a charge of +3, though the defect has more electrons to lose. So a level may be missing, and the formation energy too high where the Fermi level is low.", "These further numbers aren't settled. States at a charge of 0, −1 and −3 aren't counted, since the whole cell rearranged. If they are counted, then by r²SCAN's own states, at +3, +2, +1, 0, −1, −2 and −3, (+1/−1) lies 0.76 eV below the conduction-band bottom, the metastable (+1/0) lies 0.42 eV below the conduction-band bottom, (−1/−3) lies 0.10 eV below the conduction-band bottom and the uncounted state at a charge of 0 misses being stable by 0.34 eV. A carrier in a wide orbital is counted from its band edge there, and moves with it from r²SCAN to HSE06. The energy of so spread an electron depends on the cell. At its one k-point, the perfect crystal's lowest empty level lies 0.09 eV above the conduction-band bottom.", "The remaining notes are on the crystal's structure and ground state.", "The ground state's band edges weren't searched for again with spin–orbit coupling, so its gap with that may be too wide."], "on_the_method": {"known_error": "This sort of defect wasn't checked systematically, but donors' levels deeper than 0.1 eV were 0.4 eV from measured ones on average, and anion vacancies' 0.6 eV; formation energies were 0.5 eV off for Schottky and Frenkel pairs, nearly all in halides, and a like calculation of neutral oxygen vacancies was 0.8 eV off."}}, "run_times": {"this_property": ["Our DFT code, r²SCAN single point (28 atoms, 24 k-points): 42 s on 4 vCPUs (AMD EPYC).", "Our DFT code, HSE06 single point with band energies (28 atoms, 36 k-points, bands at 4 k-points): 11 min on 32 vCPUs (Intel Xeon).", "Our DFT code, r²SCAN single point with band energies (28 atoms, 54 k-points, bands at 4 k-points): 18 s on 16 vCPUs (Intel Xeon).", "Our DFT code, r²SCAN DFPT Γ-point phonons, permittivity and Born charges with their ground state (28 atoms, 54 k-points, further k-points of its own for the field's response): 6.0 min on 16 vCPUs (AMD EPYC).", "pydefect, finite-size charge corrections, 29 runs: 2 to 4 s each on 4 vCPUs, summing to 68 s.", "Its runs, timed or not, include those on the perfect crystal, and any on an element, but not those behind its hull of competing phases."]}}